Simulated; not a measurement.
{"formula": "PbZnInCl5", "space_group": "C2/c", "property": "relaxed structure and formation energy", "method": {"name": "r²SCAN+rVV10", "program": "dft"}, "notes": ["A learned potential took the relaxation's first steps, and DFT finished it. No distortion of lower symmetry was looked for, except any that an order of spins or orbitals brings, so the crystal may be unstable against one.", "The values with spin–orbit coupling rest on a further run, with no atom moved. All the others leave it out. In our tests on four compounds of Pb, formation energies lay 0.12 eV per atom below measured enthalpies on average without the coupling, and 0.03 below with it.", "The hull is built from a list of measured and predicted phases of these elements, in the same method. Most of those were relaxed by a learned potential and then loosely by DFT, which in a few left the potential's cell as it was.", "Without spin–orbit coupling, which lowers free atoms of Tl, Pb, Bi and Po, the cohesive energy is too high.", "A label such as Cl1 counts that element's sites, in the structure's order.", "The formation energy is relative to fcc Pb, hcp Zn, fcc In and Cl₂ molecules.", "Our list of phases has no other structure of this formula, so none was compared.", "Without spin–orbit coupling, the gap in r²SCAN+rVV10 of a halide of Tl or Pb is typically about 10% too narrow.", "With spin–orbit coupling a gap in r²SCAN+rVV10 is usually too narrow, so it needn't be nearer the real one than the gap without."], "structure": {"cell": {"a": 8.928, "b": 12.219, "c": 9.662, "beta": 114.28}, "sites": [["Pb", "4a", 0, 0, 0], ["Zn", "4e", 0, 0.3163, 0.25], ["In", "4e", 0, 0.6485, 0.25], ["Cl", "4e", 0, 0.8863, 0.25], ["Cl", "8f", 0.1312, 0.2112, 0.1404], ["Cl", "8f", 0.1715, 0.4205, 0.4466]], "relaxed_in": "r²SCAN+rVV10", "before_relaxation": {"source": "a calculated one from the Alexandria database", "space_group": "C2/c", "cell": {"a": 9.219, "b": 12.273, "c": 10.179, "beta": 114.28}, "sites": [["Pb", "4a", 0, 0, 0], ["Zn", "4e", 0, 0.3162, 0.25], ["In", "4e", 0, 0.6538, 0.25], ["Cl", "4e", 0, 0.8978, 0.25], ["Cl", "8f", 0.1263, 0.2109, 0.1415], ["Cl", "8f", 0.1701, 0.4272, 0.4303]]}}, "values": {"formation_energy_eV_per_atom": -1.279, "energy_above_hull_meV_per_atom": 56, "cohesive_energy_eV_per_atom": 3.03, "band_gap_eV": 3.53, "gap_is_direct": false, "least_direct_gap_eV": 3.6, "density_g_per_cm3": 3.9, "volume_Å3_per_atom": 30.03, "magnetic_order": "none", "formation_energy_with_spin_orbit_eV_per_atom": -1.237, "band_gap_with_spin_orbit_eV": 3.0, "least_direct_gap_with_spin_orbit_eV": 3.09, "dimensions_of_bonding": 3, "is_polar": false, "nearest_neighbours_Å": {"Zn–Cl": 2.27, "Pb–Cl": 2.79, "In–Cl": 2.91}, "neighbours": {"Pb": "6 Cl (2 at 2.79 and 4 at 2.93 Å) [PbCl₆ octahedron, angles 80 to 100°]", "Zn": "4 Cl (2 at 2.27 and 2 at 2.28 Å) [ZnCl₄ tetrahedron, angles 103 to 114°]", "In": "5 Cl (1 at 2.91, 2 at 3.11 and 2 at 3.36 Å) [4 more Cl at 3.86 to 3.92 Å]", "Cl1": "2 Pb at 2.79 Å and 1 In at 2.91 Å", "Cl2": "1 Zn at 2.27 Å, 1 Pb at 2.93 Å and 1 In at 3.11 Å", "Cl3": "1 Zn at 2.28 Å, 1 Pb at 2.93 Å (Zn–Cl–Pb 128°) and 1 In at 3.36 Å"}, "lowest_mixture_of_other_formulas": [{"formula": "PbCl2", "space_group": "Pnma", "share_of_atoms": 0.375, "formation_energy_eV_per_atom": -1.464, "structure_is_from": "the Materials Project"}, {"formula": "ZnCl2", "space_group": "P4_2/nmc", "share_of_atoms": 0.375, "formation_energy_eV_per_atom": -1.424, "structure_is_from": "the Materials Project"}, {"formula": "In7Cl9", "space_group": "Pa-3", "share_of_atoms": 0.222, "formation_energy_eV_per_atom": -1.137, "structure_is_from": "the Materials Project"}, {"formula": "In", "share_of_atoms": 0.028}], "energy_above_that_mixture_meV_per_atom": 56}, "notes_on_the_results": {"notes": ["Through its 6 Cl, Pb shares edges with 2 In, and corners with 2 Pb (Pb–Cl–Pb 120°), 4 Zn and 2 In. Through its 4 Cl, Zn shares an edge with 1 In, and corners with 4 Pb and 2 In. Through its 5 Cl, In shares edges with 2 Pb and 1 Zn, and corners with 2 Pb and 2 Zn.", "No moments survive from a start with parallel spins.", "The band gap is indirect, from a point near k = (0, 0.51, 0) to a point near k = (0.39, 0.49, −0.47). The least direct gap lies at a point near k = (0.29, 0.41, −0.38). Here k is in the reciprocal axes of the conventional cell."], "on_the_method": {"known_error": "On compounds with a large volume per atom in our tests, it missed measured formation enthalpies by 0.06 eV per atom and volumes by 1.7% on average. Its competing phases and elements may have used any of our builds. Put on one zero, their energies agreed within 0.13 meV per atom in nine of ten, but about one magnetic run in fifty ended in another state."}}, "run_times": {"relaxation_and_ground_state": ["The learned potential PET-MAD, first guess at the structure, which DFT may not use (16 atoms): 14 s on 4 vCPUs (Intel Xeon).", "r²SCAN+rVV10 single point (16 atoms, 3×3×3 k-mesh, spin-polarised): 6 s on 16 vCPUs (Intel Xeon).", "r²SCAN+rVV10 single point (16 atoms, 16 k-points): 13 s on 4 vCPUs (Intel Xeon).", "r²SCAN+rVV10 relaxation, 2 runs (16 atoms): 6 s (3×3×3 k-mesh, 8 steps) and 17 s (84 k-points, 2 steps) on 16 vCPUs.", "r²SCAN+rVV10 single point with band energies, 4 runs (16 atoms, 3×3×3 k-mesh): from 4 s (bands at 17 k-points) to 14 s (bands at 78 k-points) on 16 vCPUs, summing to 31 s.", "r²SCAN+rVV10+SOC single point with band energies, 2 runs (16 atoms, 16 k-points): 7 s (bands at 12 k-points) and 31 s (with a search for the band edges over many further k-points) on 16 vCPUs.", "Together these used 28 vCPU-minutes."]}}